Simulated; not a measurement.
{"formula": "ScSiTe3", "space_group": "P-31m", "property": "point defect", "of": {"defect": "O on Te's site"}, "method": {"name": "r²SCAN+rVV10 supercell at one k-point, searched from several starting structures in PBEsol, corrected for its size, and set against HSE06's band edges", "program": "VASP 6.6.1, with our DFT code for the band edges and the permittivity, and pydefect 0.10.1 for the correction", "known_error": "This sort of defect wasn't checked systematically, but donors' levels deeper than 0.1 eV were 0.4 eV from measured ones on average, and anion vacancies' 0.6 eV; formation energies were 0.5 eV off for Schottky and Frenkel pairs, nearly all in halides, and a like calculation of neutral oxygen vacancies was 0.8 eV off."}, "notes": ["Charges from +2 to −2 were calculated, in a supercell of 50 atoms whose images lie 10.0 Å apart. There, at one mean-value k-point, away from Γ, VASP relaxed 16 defect structures with PBEsol, and then, with r²SCAN+rVV10, the best at each charge that the defect held. A relaxation stops, often at its first step in the second functional, once it is predicted to gain under 4 meV more in the first or 8 meV in the second, and that gain is counted. One that runs out of steps may have up to 50 meV left. The size correction (after Kumagai and Oba) uses a static permittivity of 7.0 to 15.7 by axis.", "O₂ is taken as no richer than at 1000 K and 1 bar, and all else is at 0 K.", "An electron that might trap itself beside it wasn't sought. Only the nearest neighbours are listed, so longer bonds may be left out.", "The remaining notes are on the crystal's structure and ground state.", "Without spin–orbit coupling, a narrow gap in r²SCAN+rVV10 of a compound of Sb, Te, Hg or Tl can be too wide as well as too narrow.", "With spin–orbit coupling a gap in r²SCAN+rVV10 is usually too narrow, so it needn't be nearer the real one than the gap without."], "values": {"host_band_gap_eV": 1.24, "stable_charges": [0], "transition_levels": [], "formation_energy_with_fermi_level_at_valence_band_top_eV": {"0": 1.57, "-1": 3.42, "-2": 4.64}, "formation_energy_with_fermi_level_in_mid_gap_eV": 1.57, "growth_for_these_energies": {"favours_the_defect": "most", "chemical_potentials_from_elements_at_0_K_eV": {"O": -4.58, "Te": -0.28}, "in_equilibrium_with": ["elemental Si", "solid Sc₂Te₃ from the Materials Project", "solid SiO₂ from the Materials Project"]}}, "structure": {"cell": {"a": 7.023, "c": 7.161}, "sites": [["Sc", "2c", "1/3", "2/3", 0], ["Si", "2e", 0, 0, 0.1596], ["Te", "6k", 0.3433, 0, 0.2591]], "relaxed_in": "r²SCAN+rVV10", "starting_structure": "a guess, made by putting other elements into another crystal's structure, and relaxing or resizing it with learned potentials"}, "ground_state": {"method": "r²SCAN+rVV10", "program": "our DFT code", "energy_above_hull_meV_per_atom": 0, "magnetic_order": "none"}, "notes_on_the_results": {"notes": ["Aligned by the mean electrostatic potential, HSE06's valence-band top lies 0.22 eV below r²SCAN+rVV10's, and its conduction-band bottom 0.20 eV above r²SCAN+rVV10's, whose gap is 0.82 eV with the supercell's settings. These values leave out spin–orbit coupling, which narrows the ground state's gap by 0.24 eV. Unless it is said below, a deep level stays put while those edges move, so its depth changes by that edge's shift.", "The defect is neutral at every Fermi level, with no level in the gap. No negative state was found to be stable in the gap (though the crossing (0/−2) lies only 0.30 eV inside the conduction band).", "At a charge of 0, it has 1 Si at 1.71 Å and 2 Sc at 2.18 Å, where Te had 1 Si at 2.51 Å and 2 Sc at 2.96 Å, and lies 1.1 Å off the site.", "At a charge of −2 it or the atoms near it can rearrange, but the best such structure that was found misses being stable by 0.59 eV where it comes nearest: it has 2 Sc at 1.90 Å, where Te had 1 Si at 2.51 Å and 2 Sc at 2.96 Å (of which 1 Si is now 2.83 Å away), and lies 1.3 Å off the site."]}, "run_times": {"this_property": ["Our DFT code, r²SCAN single point, 2 runs (10 atoms): 10 s (150 k-points) and 14 s (4×4×4 k-mesh) on 4 vCPUs.", "Our DFT code, r²SCAN single point with band energies (10 atoms, 81 k-points, bands at 66 k-points): 8 s on 16 vCPUs (AMD EPYC).", "Our DFT code, r²SCAN single point with band energies, 4 runs (10 atoms): from 11 s (4×4×4 k-mesh, bands at 4 k-points) to 22 s (81 k-points, bands at 35 k-points) on 4 vCPUs, summing to 62 s.", "Our DFT code, HSE06 single point with band energies (10 atoms, 4×4×4 k-mesh, bands at 4 k-points): 1.7 min on 16 vCPUs (AMD EPYC).", "Our DFT code, r²SCAN DFPT Γ-point phonons, permittivity and Born charges with their ground state (10 atoms, 81 k-points, further k-points of its own for the field's response): 59 s on 16 vCPUs (AMD EPYC).", "pydefect, finite-size charge corrections, 15 runs: 2 to 4 s each on 4 vCPUs (AMD EPYC), summing to 41 s.", "Its runs, timed or not, include those on the perfect crystal, and any on an element, but not those behind its hull of competing phases."]}}